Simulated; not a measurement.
{"material": "amorphous As₁₇Se₅₅Te₂₈", "family": "infrared chalcogenide glasses", "design": {"base": "Se", "second": "Te", "second_percent": 28, "third": "As", "third_percent": 17, "fourth": null, "fourth_percent": 0}, "nominal_atomic_percent": {"As": 17.0, "Se": 55.0, "Te": 28.0}, "method": "One cell of this glass. A learned potential (a NEP) made a melt of about 100 atoms at 1400 K. The DFT code then cooled it on r²SCAN+rVV10's own forces, from 1200 to 300 K at 14 K/ps under 0.3 GPa, at Γ, with large-core PAW datasets, a cutoff of 300 eV, a smearing of 0.15 eV, steps of 10 fs and a loose convergence of the electrons. It then relaxed the atoms and the volume at 0 K, with its usual datasets. One cell's values scatter about the glass's. The load was chosen to bring six trial glasses near their measured densities when a learned potential cooled them. So fast a quench leaves more disorder than a real glass has, and the composition may really crystallise or unmix. The DFT code calculated the cells in r²SCAN+rVV10 at Γ, without spin. A cell counts as relaxed if no force is over 0.15 eV/Å. A learned potential proposes how the ions follow a strain or a field, and directions in which it slides are pinned. That can leave one cell's modulus a fifth too high. The moduli are Voigt's averages, an upper bound. Neighbours are counted within 0.4 Å of the sum of their covalent radii but not across four-membered rings, and their means are over the atoms. The mean bond length averages each kind of bond's median. The formation energy is from the elements' crystals, in the same build and at the same cutoff but on their own k-meshes, with no correction. The electrons' responses are plain r²SCAN's. ε∞ and the Born charges are by perturbation theory, on a shifted 2×2×2 mesh. The spectrum is the DFT code's, of independent electrons on a 2×2×2 mesh, with the empty bands raised by HSE06's shift. Tauc's line is fitted where α is 100,000 to 400,000 per cm. The index is at 1550 nm, from that spectrum alone. The index leaves out the defects' absorption, below the Tauc gap or under 0.25 eV in r²SCAN. From that cut up to the foot of the range of Tauc's fit, or to 0.2 eV above the cut if that is higher, ε₂ is capped by a curve of Tauc's form, (1 − cut/E)², which is scaled to meet the spectrum there, so that ε₂ falls to zero with no step. That shape is a choice. The cut, and the share of ε₂ that the cap keeps, are the whole glass's. A nearly gapless cell's index can be a fifth from the others'.", "check_against_measurements": "None of these values has been checked against measurements.", "atoms_in_the_cell": {"As": 16, "Se": 53, "Te": 27}, "density_g_per_cm3": 4.712, "youngs_modulus_gpa": null, "mean_coordination": 2.167, "mean_bond_length_angstrom": 2.494, "formation_energy_ev_per_atom": 0.041, "static_dielectric_constant": 11.99, "refractive_index": 3.005, "tauc_gap_ev": null, "bulk_modulus_gpa": null, "shear_modulus_gpa": null, "electronic_dielectric_constant": 8.967, "hse06_gap_between_levels_at_gamma_ev": 1.668, "failures": [], "structure_relaxed_by_dft": {"cubic_cell_side_angstrom": 14.599, "positions_angstrom": {"As": [[5.253, 10.214, 1.338], [1.569, 7.575, 13.007], [12.206, 10.526, 13.579], [9.285, 9.131, 10.142], [3.557, 0.341, 4.794], [1.69, 5.586, 1.006], [0.572, 10.798, 3.491], [11.79, 11.75, 10.091], [4.365, 10.113, 8.579], [2.467, 7.327, 9.352], [4.532, 13.763, 0.675], [11.649, 1.137, 10.376], [7.693, 12.662, 3.471], [13.401, 0.118, 8.924], [4.292, 11.192, 12.038], [12.063, 4.383, 7.306]], "Se": [[6.868, 0.343, 3.293], [1.557, 12.72, 9.818], [1.194, 6.169, 3.325], [10.176, 1.747, 8.564], [3.465, 5.366, 8.388], [9.523, 12.305, 9.415], [10.159, 5.874, 7.319], [11.264, 4.322, 12.464], [5.939, 3.413, 2.583], [2.848, 3.489, 10.941], [14.408, 9.293, 1.744], [2.58, 2.052, 12.81], [0.402, 6.78, 6.768], [4.405, 2.349, 5.863], [9.32, 10.379, 0.843], [0.407, 2.696, 13.721], [9.461, 1.121, 1.66], [3.95, 12.002, 2.257], [1.922, 5.009, 6.584], [0.893, 6.447, 10.992], [6.23, 2.025, 13.483], [5.864, 8.439, 9.389], [2.933, 13.703, 6.809], [11.665, 9.342, 9.897], [4.098, 3.856, 4.093], [14.541, 14.042, 10.914], [1.274, 1.061, 4.484], [9.651, 4.893, 2.717], [4.755, 13.622, 8.314], [11.101, 12.274, 12.363], [4.28, 7.493, 10.93], [10.056, 12.926, 3.814], [13.837, 12.01, 6.788], [0.928, 3.292, 1.34], [9.214, 7.049, 13.079], [8.499, 9.127, 7.831], [12.443, 0.599, 5.438], [7.907, 5.327, 4.325], [3.688, 8.622, 2.277], [14.537, 11.224, 13.456], [13.408, 6.111, 8.37], [6.072, 11.69, 7.926], [12.995, 4.518, 5.082], [9.698, 8.263, 1.831], [8.87, 0.791, 12.077], [6.701, 13.743, 5.361], [11.366, 11.524, 1.038], [0.314, 9.398, 12.004], [14.463, 6.494, 14.337], [6.354, 2.778, 9.769], [5.518, 7.559, 5.672], [4.072, 9.674, 13.855], [13.892, 12.719, 2.721]], "Te": [[10.09, 14.381, 5.983], [5.148, 6.524, 2.324], [0.964, 14.545, 2.226], [4.35, 2.826, 0.48], [0.233, 2.199, 7.987], [12.218, 3.587, 0.137], [12.918, 3.393, 10.76], [13.525, 7.306, 3.051], [3.636, 9.119, 6.196], [8.021, 0.708, 9.841], [6.951, 12.969, 14.545], [11.5, 2.669, 4.134], [3.22, 13.324, 13.061], [9.649, 11.426, 7.034], [6.913, 8.154, 13.366], [13.476, 9.936, 5.327], [5.382, 5.968, 14.188], [8.341, 4.268, 6.543], [2.65, 1.716, 9.137], [6.929, 9.517, 4.613], [6.75, 12.002, 11.986], [8.544, 3.355, 0.926], [11.67, 0.947, 0.195], [6.944, 3.982, 11.889], [9.313, 6.518, 10.563], [0.326, 10.761, 8.786], [9.517, 8.794, 4.324]]}}, "notes_on_the_results": {"why_null": "Values of tauc_gap_ev that aren't known to be sound are left out. Values of youngs_modulus_gpa, bulk_modulus_gpa and shear_modulus_gpa that aren't known to be sound are left out."}, "run_times": ["melt and quench on a learned NEP in LAMMPS, and an anneal on PET-MAD-S 1.6, of which only 4 hot melts are used here, 6 runs (96 to 104 atoms): 1,053 to 1,174 s each on 4 vCPUs (AMD EPYC).", "r²SCAN+rVV10 dynamics in the DFT code, for one of a quench's four stages, 16 runs (96 to 104 atoms): 176 to 301 s each on one H100.", "r²SCAN+rVV10 relaxation, 4 runs (96 to 104 atoms): 573 to 909 s each on 8 vCPUs (Intel Xeon).", "r²SCAN optical spectrum and HSE06 levels in the DFT code, 4 runs (96 to 104 atoms): 170 to 584 s each on 16 vCPUs (AMD EPYC, Intel Xeon).", "r²SCAN+rVV10 elastic constants in the DFT code, with the ions' moves proposed by the learned potential PET-MAD-S 1.6, 4 runs (96 to 104 atoms): 195 to 774 s each on 16 vCPUs (AMD EPYC, Intel Xeon).", "r²SCAN response to a field in the DFT code, 4 runs (96 to 104 atoms): 20 to 23 s each on one H100.", "r²SCAN+rVV10 force constants in the DFT code, along moves proposed by the learned potential PET-MAD-S 1.6, 4 runs (96 to 104 atoms): 198 to 248 s each on 16 vCPUs (AMD EPYC, Intel Xeon)."]}